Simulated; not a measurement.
{"formula": "K2LiVO4", "space_group": "Cmc2_1", "property": "refractive index and optical absorption", "method": {"name": "r²SCAN by independent particles, moved to HSE06's gap, without excitons, local fields, phonons or spin–orbit coupling", "program": "dft", "known_error": "In our tests on 54 crystals with direct gaps over 1.2 eV, it missed the refractive index measured below the gap by 3% on average, while Abbe numbers were about a quarter too high, and absorption near the edge was often only half the measured."}, "notes": ["The onsets share the error of HSE06's gap. In our tests on 35 oxides of early transition metals to which it gave over 4 eV, HSE06's gap was always wider than the measured one, mostly an edge of absorption, by 1.0 eV on average.", "Coordinates of k are in the reciprocal axes of the conventional cell.", "The remaining notes are on the crystal's structure and ground state.", "In a chromate or an alkali metal's vanadate, the gap in r²SCAN can be too wide, as four were by 15 to 23% in our tests."], "caution": "The crystal's structure or ground state is in some doubt; see the notes after the results.", "structure": {"cell": {"a": 5.738, "b": 11.442, "c": 7.535}, "sites": [["K", "4a", 0, 0.0564, 0], ["K", "4a", 0, 0.4015, 0.1401], ["Li", "4a", 0, 0.1984, 0.4189], ["V", "4a", 0, 0.3157, 0.7032], ["O", "4a", 0, 0.1662, 0.6807], ["O", "4a", 0, 0.3665, 0.4898], ["O", "8b", 0.241, 0.3679, 0.8104]], "relaxed_in": "r²SCAN", "starting_structure": "a calculated one from the Open Quantum Materials Database"}, "values": {"refractive_index_at_long_wavelengths": 1.73, "electronic_permittivity": 3.01, "refractive_index_at_589_nm": 1.77, "refractive_index_at_589_nm_by_polarisation": {"along a": 1.76, "along b": 1.77, "along c": 1.77}, "birefringence_at_long_wavelengths": 0.017, "birefringence_at_589_nm": 0.018, "abbe_number": 33, "onset_of_direct_absorption_at_1_per_μm_eV": 5.63, "onset_above_band_gap_eV": 0.02, "onset_of_direct_absorption_at_10_per_μm_eV": 5.76, "direct_absorption_at_589_nm_per_μm": 0, "efficiency_of_an_ideal_solar_cell_0.5_μm_thick_by_direct_absorption_percent": 0.0}, "ground_state": {"method": "r²SCAN", "program": "dft", "energy_above_hull_meV_per_atom": 10, "magnetic_order": "none"}, "notes_on_the_results": {"notes": ["Every transition is moved up by 1.25 eV, which makes the least direct gap 5.63 eV, as in HSE06. The band gap in HSE06 is 5.60 eV, and without phonons nothing is absorbed between the two.", "The transition across r²SCAN's least direct gap, at the zone-boundary point k = (0, 1, 0), is weak: its Kane energy 2|p|²/m is 0.50 eV, as a mean over polarisations (1.5 along a, 0.00 along b and 0.00 along c). The first transition at that point whose mean Kane energy is 1 eV or more lies 0.38 eV higher.", "Some polarisation reaches 1 per μm at 5.63 eV, and at 5.75 eV all of them do, a spread of 0.12 eV. By axis, it is first reached at 5.63 eV along a, 5.75 eV along b and 5.75 eV along c.", "Up to 13 eV, the mean ε₂, smoothed by 0.1 eV, has 5 peaks, of which the lowest in energy and the most prominent are 5.1 at 6.1 eV, 3.6 at 7.6 eV, 5.7 at 8.7 eV and 3.6 at 9.7 eV.", "The remaining notes are on the crystal's structure and ground state.", "The crystal lies 10 meV per atom above another structure of this formula, a measured one (COD 1540260) in space group C2/m."]}, "run_times": {"this_property": ["HSE06 single point with band energies (16 atoms, 32 k-points, bands at 2 k-points): 15 s on 16 vCPUs (Intel Xeon).", "r²SCAN single point with independent-particle optics (16 atoms, 72 k-points, 36-point k-mesh for the optics, 120 bands, k·p interpolation between the k-points): 72 s on 4 vCPUs (Intel Xeon).", "r²SCAN single point with independent-particle optics (16 atoms, 72 k-points, 1 k-point for the optics, 40 empty bands): 36 s on 4 vCPUs (Intel Xeon).", "Together these used 11 vCPU-minutes."]}}